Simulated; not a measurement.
{"formula": "K3CrBr6", "space_group": "P2_1/c", "property": "relaxed structure and formation energy", "method": {"name": "r²SCAN+U+rVV10 (U = 1 eV on Cr)", "program": "dft", "known_error": "On oxides and halides with a U in our tests, it missed measured formation enthalpies by 0.03 eV per atom and volumes by 2% on average. Its competing phases and elements may have used any of our builds. Put on one zero, their energies agreed within 0.13 meV per atom in nine of ten, but about one magnetic run in fifty ended in another state."}, "notes": ["A learned potential took the relaxation's first steps, and DFT finished it. No distortion of lower symmetry was looked for, except any that an order of spins or orbitals brings, so the crystal may be unstable against one.", "The hull is built from a list of measured and predicted phases of these elements, in the same method. Most of those were relaxed by a learned potential and then loosely by DFT, which in a few left the potential's cell as it was.", "The energies of the metals with a U, and of O₂, F₂ and Cl₂, each have a shift that is fitted to measured formation enthalpies.", "A label such as K1 counts that element's sites, in the structure's order.", "The formation energy is relative to bcc K, Cr's fitted energy and solid Br₂.", "Our list of phases has no other structure of this formula, so none was compared.", "In our tests on five chlorides and bromides, the gap in r²SCAN with a U was up to 1.5 eV too narrow.", "r²SCAN+U+rVV10 can choose the wrong magnetic order, or give one to a crystal that really has none."], "caution": "Some of these results are doubtful; see the notes after them.", "values": {"formation_energy_eV_per_atom": -1.577, "energy_above_hull_meV_per_atom": 12, "band_gap_eV": 2.37, "gap_is_direct": false, "least_direct_gap_eV": 2.44, "density_g_per_cm3": 3.41, "volume_Å3_per_atom": 31.55, "magnetic_order": "ferromagnetic", "kind_of_order_is_decided_in_this_method": false, "net_moment_μB_per_formula_unit": 3.0, "dimensions_of_bonding": 3, "is_polar": false, "nearest_neighbours_Å": {"Cr–Br": 2.52, "K–Br": 3.13}, "neighbours": {"K1": "6 Br (2 at 3.13, 2 at 3.17 and 2 at 3.18 Å) [KBr₆ octahedron]", "K2": "8 Br at 3.24 to 3.81 Å [1 more Br at 4.37 Å]", "Cr": "6 Br (2 at 2.52, 2 at 2.53 and 2 at 2.54 Å) [CrBr₆ octahedron]", "Br1": "1 Cr at 2.52 Å and 3 K (1 at 3.13, 1 at 3.24 and 1 at 3.26 Å)", "Br2": "1 Cr at 2.53 Å and 4 K at 3.17 to 3.81 Å", "Br3": "1 Cr at 2.54 Å and 4 K at 3.18 to 3.70 Å"}, "lowest_mixture_of_other_formulas": [{"formula": "K3Cr2Br9", "space_group": "P6_3/mmc", "share_of_atoms": 0.7, "formation_energy_eV_per_atom": -1.422, "structure_is_by_analogy": true}, {"formula": "KBr", "space_group": "Fm-3m", "share_of_atoms": 0.3, "formation_energy_eV_per_atom": -1.979, "structure_is_from": "the Materials Project"}], "energy_above_that_mixture_meV_per_atom": 12}, "structure": {"cell": {"a": 7.347, "b": 7.973, "c": 13.052, "beta": 124.38}, "sites": [["K", "2a", 0, 0, 0], ["K", "4e", 0.2883, 0.0882, 0.7547], ["Cr", "2d", 0.5, 0, 0.5], ["Br", "4e", 0.168, 0.0302, 0.2797], ["Br", "4e", 0.2658, 0.6614, 0.0521], ["Br", "4e", 0.4039, 0.2252, 0.0571]], "relaxed_in": "r²SCAN+U+rVV10 (U = 1 eV on Cr)", "before_relaxation": {"source": "a calculated one from the Alexandria database", "space_group": "P2_1/c", "cell": {"a": 7.67, "b": 8.039, "c": 13.327, "beta": 124.07}, "sites": [["K", "2a", 0, 0, 0], ["K", "4e", 0.2808, 0.0785, 0.7547], ["Cr", "2d", 0.5, 0, 0.5], ["Br", "4e", 0.1761, 0.0295, 0.2851], ["Br", "4e", 0.2859, 0.6683, 0.0557], ["Br", "4e", 0.4001, 0.2322, 0.0588]]}}, "notes_on_the_results": {"notes": ["The magnetic order is undecided, since the lowest states are too close to rank with confidence. The spins lie 7.3 Å or more apart and hardly couple, so they would be paramagnetic at all but the lowest temperatures.", "Occupations of the d shells' natural orbitals, out of 1 for each spin, with U = 1 eV on Cr: Cr, majority 0.99 × 3, 0.42, 0.41 and minority 0.25 × 2, 0.07 × 3.", "The band gap is indirect, from the zone-boundary point k = (0.5, 0, −1) to the zone-boundary point k = (0.5, 0.5, −0.5). Both edges of the gap belong to the majority spin. The least direct gap within one spin lies at the zone-boundary point k = (0.5, 0.5, −1). Here k is in the reciprocal axes of the conventional cell."]}, "run_times": {"relaxation_and_ground_state": ["The learned potential PET-OMat, first guess at the structure, which DFT may not use (20 atoms): 7 s on 4 vCPUs (Intel Xeon).", "r²SCAN+U+rVV10 single point, 11 runs (spin-polarised): from 8 s (20 atoms, 12 k-points, light settings) to 78 s (40 atoms, 36 k-points) on 16 vCPUs, summing to 3.7 min.", "r²SCAN+U+rVV10 single point, 2 runs (20 atoms, 12 k-points, light settings): 14 s and 17 s (spin-polarised) on 4 vCPUs (Intel Xeon).", "r²SCAN+U+rVV10 relaxation (20 atoms, 18 k-points, spin-polarised, 5 steps): 25 s on 16 vCPUs (Intel Xeon).", "r²SCAN+U+rVV10 single point with band energies, 4 runs (20 atoms, 72 k-points, spin-polarised): from 17 s (bands at 8 k-points) to 56 s (bands at 53 k-points) on 16 vCPUs, summing to 2.5 min.", "Together these used 1.8 vCPU-hours."]}}